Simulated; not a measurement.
{"formula": "Sc3Pt2Si4", "space_group": "C2/m", "property": "Bader charges", "method": {"name": "r²SCAN, with Bader's analysis of the density", "program": "our DFT code", "known_error": "In our tests on over 100 crystals, our DFT code's and VASP's mean charges of an element differed by 0.01 e in the median, and by about 0.3 e at most, in perchlorates, where our DFT code's match a calculation with all the electrons."}, "notes": ["Sites are numbered by element in the order of the structure's list, and are given only where an element's atoms differ by 0.05 e or more.", "A Bader charge is not an oxidation state: in a salt it's usually smaller, and in an alloy it also counts how the atoms share the space.", "Our own script averages the atoms' charges, and gives any maximum of the density on a bond between two like atoms of a non-metal or metalloid to those atoms.", "Electrons between the atoms, as in an electride, count as an atom's unless the density has a maximum there.", "The values leave out spin–orbit coupling."], "structure": {"cell": {"a": 9.813, "b": 4.132, "c": 7.896, "beta": 109.11}, "sites": [["Sc", "2a", 0, 0, 0], ["Sc", "4i", 0.364, 0, 0.3084], ["Pt", "4i", 0.3481, 0, 0.6869], ["Si", "4i", 0.0939, 0, 0.4276], ["Si", "4i", 0.2727, 0, 0.9395]], "relaxed_in": "r²SCAN", "starting_structure": "a calculated one from the Alexandria database"}, "values": {"mean_charges_e": {"Sc": 1.61, "Pt": -2.05, "Si": -0.18}, "charges_of_unlike_sites_e": {"Si1": 0.13, "Si2": -0.49}, "mean_basin_volumes_Å3": {"Sc": 10.9, "Pt": 25.3, "Si": 17.0}}, "ground_state": {"method": "r²SCAN", "program": "our DFT code", "energy_above_hull_meV_per_atom": 40, "magnetic_order": "none"}, "run_times": {"this_property": ["Our DFT code, r²SCAN single point with Bader charges (9 atoms, 576 k-points): 11 s on 16 vCPUs (AMD EPYC)."]}}